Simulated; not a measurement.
{"formula": "CaBi2RuO8", "space_group": "P2/m", "property": "Bader charges", "method": {"name": "r²SCAN, with Bader's analysis of the density", "program": "our DFT code", "known_error": "In our tests on over 100 crystals, our DFT code's and VASP's mean charges of an element differed by 0.01 e in the median, and by about 0.3 e at most, in perchlorates, where our DFT code's match a calculation with all the electrons."}, "notes": ["Sites are numbered by element in the order of the structure's list, and are given only where an element's atoms differ by 0.05 e or more.", "A Bader charge is not an oxidation state: in a salt it's usually smaller, and in an alloy it also counts how the atoms share the space.", "Our own script averages the atoms' charges, and gives any maximum of the density on a bond between two like atoms of a non-metal or metalloid to those atoms.", "Electrons between the atoms, as in an electride, count as an atom's unless the density has a maximum there.", "The values leave out spin–orbit coupling.", "The remaining notes are on the crystal's structure and ground state.", "Without a U, r²SCAN can turn an insulating oxide or halide with moments into a metal.", "The magnetic orders were compared without spin–orbit coupling, which is strong on Ru, and can change which is lowest.", "r²SCAN can give a metal moments that are too large, or that the real one lacks, and can choose the wrong order."], "structure": {"cell": {"a": 4.887, "b": 6.739, "c": 4.892, "beta": 91.77}, "sites": [["Ca", "1a", 0, 0, 0], ["Bi", "2l", 0.5, 0.2537, 0.5], ["Ru", "1b", 0, 0.5, 0], ["O", "2m", 0.3157, 0, 0.6806], ["O", "2n", 0.2836, 0.5, 0.7112], ["O", "4o", 0.1905, 0.2832, 0.1867]], "relaxed_in": "r²SCAN", "starting_structure": "a calculated one from the Alexandria database"}, "values": {"mean_charges_e": {"Ca": 1.62, "Bi": 2.44, "Ru": 2.11, "O": -1.08}, "charges_of_unlike_sites_e": {"O1": -1.17, "O2": -1.04, "O3": -1.05}, "mean_basin_volumes_Å3": {"Ca": 11.3, "Bi": 14.1, "Ru": 10.3, "O": 13.9}}, "ground_state": {"method": "r²SCAN", "program": "our DFT code", "energy_above_hull_meV_per_atom": 94, "magnetic_order": "antiferromagnetic"}, "notes_on_the_results": {"notes": ["The remaining notes are on the crystal's structure and ground state.", "The crystal's structure is within 0.1 Å of space group Cmmm."]}, "run_times": {"this_property": ["Our DFT code, r²SCAN single point with Bader charges (24 atoms, 120 k-points, spin-polarised): 30 s on 16 vCPUs (AMD EPYC)."]}}